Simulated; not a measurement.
{"formula": "Cs2Se3", "space_group": "Cmc2_1", "property": "relaxed structure and formation energy", "method": {"name": "r²SCAN+rVV10", "program": "dft", "known_error": "On compounds with a large volume per atom in our tests, it missed measured formation enthalpies by 0.06 eV per atom and volumes by 1.7% on average. Its competing phases and elements may have used one too. Put on one zero, their energies agreed within 0.13 meV per atom in nine of ten, but about one magnetic run in fifty ended in another state."}, "notes": ["A learned potential took the relaxation's first steps, and DFT finished it. No distortion of lower symmetry was looked for, except any that an order of spins or orbitals brings, so the crystal may be unstable against one.", "The hull is built from a list of measured and predicted phases of these elements, in the same method. Most of those were relaxed by a learned potential and then loosely by DFT, which in a few left the potential's cell as it was.", "A label such as Cs1 counts that element's sites, in the structure's order.", "The formation energy is relative to bcc Cs and trigonal Se.", "Our list of phases has no other structure of this formula, so none was compared."], "caution": "Some of these results are doubtful; see the notes after them.", "values": {"formation_energy_eV_per_atom": -1.013, "energy_above_hull_meV_per_atom": 0, "cohesive_energy_eV_per_atom": 2.95, "band_gap_eV": 1.02, "gap_is_direct": false, "least_direct_gap_eV": 1.1, "density_g_per_cm3": 4.51, "volume_Å3_per_atom": 37.03, "magnetic_order": "none", "dimensions_of_bonding": 3, "is_polar": true, "nearest_neighbours_Å": {"Se–Se": 2.38, "Cs–Se": 3.55}, "neighbours": {"Cs1": "10 Se (7 at 3.58 to 3.72 and 3 at 4.42 to 4.49 Å) and 5 Cs (1 at 4.19, 2 at 4.43 and 2 at 4.56 Å)", "Cs2": "8 Se at 3.55 to 3.96 Å [3 more Se at 4.55 to 4.63 Å]", "Se1": "2 Se at 2.38 Å (104° apart) and 9 Cs at 3.55 to 4.63 Å", "Se2": "1 Se at 2.38 Å and 6 Cs at 3.58 to 3.72 Å"}, "lowest_mixture_of_other_formulas": [{"formula": "Cs2Se2", "space_group": "Pbam", "share_of_atoms": 0.533, "formation_energy_eV_per_atom": -1.179, "structure_is_by_analogy": true}, {"formula": "Cs2Se5", "space_group": "P2_12_12_1", "share_of_atoms": 0.467, "formation_energy_eV_per_atom": -0.75, "structure_is_from": "the Materials Project"}], "energy_above_that_mixture_meV_per_atom": -35}, "measured": ["Measured at an unlisted temperature: a = 8.015 Å, b = 11.406 Å and c = 8.282 Å (Böttcher, Zeitschrift für anorganische und allgemeine Chemie 461, 13, 1980; COD 1527167). The relaxed volume is 2.2% smaller. In the measured cell, the relaxed fractional coordinates put every atom within 0.07 Å of its measured place.", "Measured: volume 37.86 Å³/atom (diffraction)."], "structure": {"cell": {"a": 7.907, "b": 11.497, "c": 8.147}, "sites": [["Cs", "4a", 0, 0.076, 0], ["Cs", "4a", 0, 0.4052, 0.2213], ["Se", "4a", 0, 0.2877, 0.6777], ["Se", "8b", 0.2375, 0.3328, 0.8463]], "relaxed_in": "r²SCAN+rVV10", "before_relaxation": {"source": "a measured one from the Crystallography Open Database", "space_group": "Cmc2_1", "cell": {"a": 8.015, "b": 11.406, "c": 8.282}, "sites": [["Cs", "4a", 0, 0.0735, 0], ["Cs", "4a", 0, 0.4013, 0.2196], ["Se", "4a", 0, 0.2895, 0.6744], ["Se", "8b", 0.2307, 0.3337, 0.8395]]}}, "notes_on_the_results": {"notes": ["The relaxed crystal is itself among the listed phases, one from the Materials Project, and the Materials Project or the COD lists a sample in its space group.", "No moments survive from a start with parallel spins.", "The band gap is indirect, from a point near k = (0.66, 0, 0) to the zone-boundary point k = (0, 1, 0). At their nearest, the two edges' k-points lie 0.27 Å⁻¹ apart. The least direct gap lies at the zone-boundary point k = (0, 1, 0). Here k is in the reciprocal axes of the conventional cell.", "At its size, the gap in r²SCAN+rVV10 is typically 20 to 40% too narrow, by our tests, and can be under half the real one."]}, "run_times": {"relaxation_and_ground_state": ["r²SCAN+rVV10 single point (10 atoms, 36 k-points, spin-polarised): 12 s on 4 vCPUs (AMD EPYC 9R05).", "r²SCAN+rVV10 relaxation, 2 runs (10 atoms): 33 s (48 k-points, 7 steps) and 33 s (128 k-points, 2 steps) on 4 vCPUs (Intel Xeon).", "r²SCAN+rVV10 single point with band energies (10 atoms, 36 k-points, bands at 46 k-points): 46 s on 4 vCPUs (Intel Xeon Platinum 8488C).", "r²SCAN+rVV10 single point with band energies (10 atoms, 36 k-points, bands at 11 k-points): 14 s on 16 vCPUs (AMD EPYC).", "Together these used 12 vCPU-minutes."]}}